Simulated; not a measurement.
{"formula": "LiNpCl5", "space_group": "C2/c", "property": "Mössbauer parameters", "of": {"nucleus": "237Np"}, "method": {"name": "r²SCAN", "program": "dft", "known_error": "In our tests its isomer shifts missed 6 measured ones by 6 mm/s on average, of a range of 92."}, "notes": ["The parameters are for atoms at rest. They are calculated with harder PAW data than usual. Velocities are for the γ ray of 59.54 keV. They are calculated without the U, on the structure and in the magnetic order that r²SCAN+U gave. The coupling is eQVzz, for the ground level's tabulated quadrupole moment Q of +3886 mb (Stone, IAEA, INDC(NDS)-0833, 2021).", "The isomer shift is against NpAl₂, from the density at the nucleus by a straight line that is fitted to the measured shifts of 6 sites. So few sites, of which only one is in a metal, make the known error itself unsure. The one of Np(VI) was missed by 16 mm/s when it was left out of the fit. We haven't compared this nucleus's calculated couplings with measured ones.", "Spin–orbit coupling is left out, which can move the gradients at and beside Np. In our tests it moved some heavy elements' by next to nothing, and Bi's in Bi₂Se₃ by over half.", "The gradients are those of the magnetic state, whose order, uneven filling of the orbitals or slight distortion can give a site a gradient or an asymmetry that the structure's symmetry forbids.", "The remaining notes are on the crystal's structure and ground state.", "The ground state's moments on neptunium are the spins alone, without the orbital moments that spin–orbit coupling brings. The real moments on neptunium, and their order, may be quite different, or they may vanish.", "r²SCAN+U can choose the wrong magnetic order, or give one to a crystal that really has none."], "caution": "The crystal's structure or ground state is in some doubt; see the notes after the results.", "structure": {"cell": {"a": 10.262, "b": 9.534, "c": 10.038, "beta": 118.67}, "sites": [["Li", "4e", 0, 0.1393, 0.25], ["Np", "4c", 0.25, 0.25, 0], ["Cl", "4e", 0, 0.6671, 0.25], ["Cl", "8f", 0.1227, 0.2987, 0.163], ["Cl", "8f", 0.1655, -0.0088, 0.9657]], "relaxed_in": "r²SCAN+U (U = 1 eV on Np)", "starting_structure": "a calculated one from the Alexandria database"}, "values": {"sites": {"Np": {"isomer_shift_mm_per_s": -3, "quadrupole_coupling_mm_per_s": null}}}, "ground_state": {"method": "r²SCAN+U", "program": "dft", "energy_above_hull_meV_per_atom": 20, "magnetic_order": "ferromagnetic", "kind_of_order_is_decided_in_this_method": false}, "notes_on_the_results": {"notes": ["At Np the calculation gives a quadrupole coupling eQVzz of +45.72 mm/s, from Vzz = +23.4 towards a neighbouring Cl and η = 0.13, with Vzz in 10²¹ V/m².", "No quadrupole coupling is given as a value, since the f shell may be partly filled, and this calculation can't be relied on for which of its orbitals are filled.", "No hyperfine field is given, since at Np it usually comes mostly from the 5f electrons' orbital moment, which needs spin–orbit coupling.", "The remaining notes are on the crystal's structure and ground state.", "The magnetic order is undecided, since the lowest states are too close to rank with confidence.", "The gap depends on the order: in r²SCAN+U and on the same k-points, another state, with opposed spins and no net moment, has a gap that is 0.10 eV wider.", "The electrons with a U may settle in several states, and this is the lowest that a search found in this cell."]}, "run_times": {"this_property": ["r²SCAN single point (14 atoms, 30 k-points, spin-polarised): 88 s on 4 vCPUs (Intel Xeon).", "r²SCAN single point (14 atoms, 96 k-points, spin-polarised): 27 s on 16 vCPUs (AMD EPYC).", "r²SCAN single point with electric field gradients (14 atoms, 96 k-points, spin-polarised, 800 eV cutoff): 88 s on 16 vCPUs (Intel Xeon).", "Together these used 37 vCPU-minutes."]}}